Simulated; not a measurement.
{"formula": "GeO2", "space_group": "P3_121", "property": "point defect", "of": {"defect": "Si on Ge's site"}, "method": {"name": "r²SCAN supercell at one k-point, searched from several starting structures in PBEsol, corrected for its size, and set against HSE06's band edges, with the energies of the states that are stable or nearly so from a larger supercell of 162 atoms", "program": "VASP 6.6.1, with our DFT code for the band edges and the permittivity, and pydefect 0.10.1 for the correction", "known_error": "This sort of defect wasn't checked systematically, but donors' levels deeper than 0.1 eV were 0.4 eV from measured ones on average, and anion vacancies' 0.6 eV; formation energies were 0.5 eV off for Schottky and Frenkel pairs, nearly all in halides, and a like calculation of neutral oxygen vacancies was 0.8 eV off; those tests had no larger supercell."}, "notes": ["Charges from +2 to −2 were calculated, in a supercell of 72 atoms whose images lie 10.0 Å apart. There, at one mean-value k-point, away from Γ, VASP relaxed 19 defect structures with PBEsol, and then, with r²SCAN, the best at each charge that the defect held. A relaxation stops, often at its first step in the second functional, once it is predicted to gain under 4 meV more in the first or 8 meV in the second, and that gain is counted. One that runs out of steps may have up to 50 meV left. The size correction (after Kumagai and Oba) uses a static permittivity of 5.9 to 6.0 by axis.", "An electron that might trap itself beside it wasn't sought. Only the nearest neighbours are listed, so longer bonds may be left out. HSE06 often makes so wide a gap too narrow, by a few tenths of an eV or, in the widest, by over 2 eV, so levels may lie further from one edge or both than is given, and one just inside the true gap may be missed. The edges' error also passes into the formation energies of charged states, and of those with a shallow or localised carrier.", "The remaining notes are on the crystal's structure and ground state.", "A real form can lie above another if it is made at high pressure or temperature. DFT can also misrank two forms, as r²SCAN puts rutile above anatase, and hcp Co above bcc.", "The gap in r²SCAN is typically 20 to 30% too narrow, by our tests."], "caution": "Some of these results are doubtful; see the notes after them.", "values": {"host_band_gap_eV": 5.46, "stable_charges": [0], "transition_levels": [], "formation_energy_with_fermi_level_at_valence_band_top_eV": {"0": -0.03}, "formation_energy_with_fermi_level_in_mid_gap_eV": -0.03, "growth_for_these_energies": {"favours_the_defect": "most", "chemical_potentials_from_elements_at_0_K_eV": {"Si": -3.78, "Ge": 0.0}, "in_equilibrium_with": ["solid SiO₂ from the Materials Project"]}}, "structure": {"cell": {"a": 4.988, "c": 5.676}, "sites": [["Ge", "3a", 0.4511, 0, "1/3"], ["O", "6c", 0.093, 0.6969, 0.4233]], "relaxed_in": "r²SCAN", "starting_structure": "a measured one from the Crystallography Open Database"}, "ground_state": {"method": "r²SCAN", "program": "our DFT code", "energy_above_hull_meV_per_atom": 58, "magnetic_order": "none"}, "notes_on_the_results": {"notes": ["Aligned by the mean electrostatic potential, HSE06's valence-band top lies 0.86 eV below r²SCAN's, and its conduction-band bottom 0.37 eV above r²SCAN's, whose gap is 4.23 eV with the supercell's settings. Unless it is said below, a deep level stays put while those edges move, so its depth changes by that edge's shift.", "With r²SCAN, VASP also relaxed the states that are stable or nearly so in a larger supercell, of 162 atoms whose images lie 14.3 Å apart, and corrected them likewise. That changed their energies by −0.01 eV at +1 with the hole trapped and −0.01 eV at 0. The results include those changes, while the structures, the relaxation that follows a capture and any other state's energy are the first cell's. Counting from the valence-band top, the first cell alone gave (+1/0) at 0.85 eV. Not all of that is settled.", "At a charge of 0, it has 4 O at 1.63 Å, where Ge had 4 O at 1.75 Å. At a charge of +1 the defect has the localised hole. 75% of its orbital is on one O, with 10% on another O nearby. The first O's bond to Si, of 1.63 Å, lengthens by 0.09 Å, and its bond to Ge, of 1.75 Å, lengthens by 0.13 Å.", "The following capture's numbers are only for information, and aren't settled, since the energy of one of its two charges isn't. At a charge of +1 the defect can capture an electron from the conduction-band bottom, which frees 4.61 eV. The atoms then move, by 2.5 amu^½ Å in mass-weighted distance, and give 1.22 eV to phonons, so the emission peaks at 3.39 eV. Of that relaxation, 0.32 eV is the correction for the cell's size, mostly for the ions' polarisation beyond it. The motion and its forces are only those within the cell. By the forces that set off that motion, the phonons' mean energy is 72 meV, and so the Huang–Rhys factor is 17. That makes the band 0.70 eV wide at half its height in the cold, and 0.74 eV at 300 K. The two states' parabolas cross 2.4 eV up, which is the classical barrier to capture without light. Any error in HSE06's gap passes into these energies.", "A hole traps itself beside it by 0.86 eV, and in the perfect crystal by 0.81 eV, so the defect hardly binds it, and the energy and levels at a charge of +1 aren't counted.", "These numbers aren't settled, and are only for information. With the Fermi level at the valence-band top, the formation energy came out at 1.12 eV at a charge of +2 and −0.88 eV at +1. A localised carrier's energy is from an orbital of the distorted cell without it, and moves with its band edge from r²SCAN to HSE06. Counted from the valence-band top, the runs put the level (+1/0) at 0.86 eV.", "O₂ is taken as no richer than at 1000 K and 1 bar, and all else is at 0 K. When neutral it costs about nothing, so it mixes freely with the host.", "The remaining notes are on the crystal's structure and ground state.", "The crystal lies 58 meV per atom above another structure of this formula, one from the Materials Project in space group P4_2/mnm."]}, "run_times": {"this_property": ["Our DFT code, r²SCAN single point (9 atoms, 100 k-points): 4 s on 4 vCPUs (AMD EPYC).", "Our DFT code, HSE06 single point with band energies (9 atoms, 4×4×4 k-mesh, bands at 3 k-points): 20 s on 16 vCPUs (AMD EPYC).", "Our DFT code, r²SCAN single point with band energies (9 atoms, 144 k-points, bands at 4 k-points): 5 s on 4 vCPUs (AMD EPYC).", "Our DFT code, r²SCAN DFPT Γ-point phonons, permittivity and Born charges with their ground state (9 atoms, 100 k-points, 100-point k-mesh for the density and further k-points of its own for the field's response): 9 s on 16 vCPUs (AMD EPYC).", "pydefect, finite-size charge corrections, 24 runs: 2 to 5 s each on 4 vCPUs (AMD EPYC), summing to 67 s.", "Its runs, timed or not, include those on the perfect crystal, and any on an element, but not those behind its hull of competing phases."]}}